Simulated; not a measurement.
{"formula": "Gd2CBr", "space_group": "P6_3/mmc", "property": "relaxed structure and formation energy", "method": {"name": "r²SCAN", "program": "dft", "known_error": "On compounds other than oxides and halides in our tests, it missed measured formation enthalpies by 0.06 eV per atom and volumes by 1.6% on average. Its competing phases and elements may have used any of our builds. Put on one zero, their energies agreed within 0.13 meV per atom in nine of ten, but about one magnetic run in fifty ended in another state."}, "notes": ["A learned potential took the relaxation's first steps, and DFT finished it. No distortion of lower symmetry was looked for, except any that an order of spins or orbitals brings, so the crystal may be unstable against one.", "The hull is built from a list of measured and predicted phases of these elements, in the same method. Most of those were relaxed by a learned potential and then loosely by DFT, which in a few left the potential's cell as it was.", "The states at the Fermi level are averaged over about 0.1 eV.", "r²SCAN can choose the wrong magnetic order in a metal."], "values": {"formation_energy_eV_per_atom": -1.12, "energy_above_hull_meV_per_atom": 0, "cohesive_energy_eV_per_atom": 5.37, "band_gap_eV": 0.0, "states_at_fermi_level_per_eV_per_atom": 0.25, "unenhanced_sommerfeld_coefficient_mJ_per_K2_per_mol_of_atoms": 0.59, "density_g_per_cm3": 7.82, "volume_Å3_per_atom": 21.57, "magnetic_order": "ferromagnetic", "kind_of_order_is_decided_in_this_method": true, "net_moment_μB_per_formula_unit": 14.75, "dimensions_of_bonding": 3, "is_polar": false, "nearest_neighbours_Å": {"Gd–C": 2.51, "Gd–Br": 3.14}, "neighbours": {"Gd": "3 C at 2.51 Å, 3 Br at 3.14 Å and 3 Gd at 3.36 Å [GdC₃Br₃ octahedron, angles 73 to 96°]", "C": "6 Gd at 2.51 Å", "Br": "6 Gd at 3.14 Å"}, "lowest_mixture_of_other_formulas": [{"formula": "Gd4C2Br3", "space_group": "Pnma", "share_of_atoms": 0.75, "formation_energy_eV_per_atom": -1.317}, {"formula": "Gd2C", "space_group": "R-3m", "share_of_atoms": 0.25, "formation_energy_eV_per_atom": -0.334, "structure_is_from": "the Materials Project"}], "energy_above_that_mixture_meV_per_atom": -48}, "structure": {"cell": {"a": 3.733, "c": 14.295}, "sites": [["Gd", "4f", "1/3", "2/3", 0.5899], ["C", "2a", 0, 0, 0], ["Br", "2c", "1/3", "2/3", 0.25]], "relaxed_in": "r²SCAN", "before_relaxation": {"source": "a calculated one from the Materials Project", "space_group": "P6_3/mmc", "cell": {"a": 3.736, "c": 14.272}, "sites": [["Gd", "4f", "1/3", "2/3", 0.5901], ["C", "2a", 0, 0, 0], ["Br", "2c", "1/3", "2/3", 0.25]]}}, "notes_on_the_results": {"notes": ["Through its 3 C and 3 Br, Gd shares a face with 1 Gd, edges with 9 Gd, and corners with 9 Gd (Gd–C/Br–Gd 140 to 180°).", "The formation energy is relative to ferromagnetic hcp Gd, graphite and solid Br₂.", "Another structure of this formula, one built by analogy with a form of Gd₂CCl, in space group R-3m, lies 10 meV per atom above the crystal.", "The relaxed crystal is itself among the listed phases, one from the Materials Project, and the Materials Project or the COD lists a sample in its space group.", "Its electrons could fill whole bands, but these overlap the next by at least 1.33 eV."]}, "run_times": {"relaxation_and_ground_state": ["r²SCAN single point, 9 runs (8 atoms, spin-polarised): from 10 s (363 k-points, light settings) to 28 s (676 k-points) on 4 vCPUs (AMD EPYC), summing to 2.3 min.", "r²SCAN single point, 7 runs (spin-polarised): from 7 s (16 atoms, 162 k-points, light settings) to 34 s (32 atoms, 108 k-points, light settings) on 16 vCPUs (AMD EPYC), summing to 1.8 min.", "r²SCAN relaxation, 3 runs (8 atoms, spin-polarised, 5 steps): from 14 s (300 k-points) to 23 s (676 k-points) on 16 vCPUs (AMD EPYC), summing to 60 s.", "r²SCAN single point with band energies (8 atoms, 676 k-points, bands at 124 k-points, spin-polarised): 18 s on 16 vCPUs (AMD EPYC).", "Together these used 58 vCPU-minutes."]}}